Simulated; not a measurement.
{"formula": "BaAgSn2S4", "space_group": "Cmcm", "property": "Bader charges", "method": {"name": "r²SCAN+rVV10, with Bader's analysis of the density", "program": "our DFT code", "known_error": "In our tests on over 100 crystals, our DFT code's and VASP's mean charges of an element differed by 0.01 e in the median, and by about 0.3 e at most, in perchlorates, where our DFT code's match a calculation with all the electrons."}, "notes": ["Sites are numbered by element in the order of the structure's list, and are given only where an element's atoms differ by 0.05 e or more.", "A Bader charge is not an oxidation state: in a salt it's usually smaller, and in an alloy it also counts how the atoms share the space.", "Our own script averages the atoms' charges, and gives any maximum of the density on a bond between two like atoms of a non-metal or metalloid to those atoms.", "Electrons between the atoms, as in an electride, count as an atom's unless the density has a maximum there.", "The values leave out spin–orbit coupling."], "values": {"mean_charges_e": {"Ag": 0.32, "Ba": 1.48, "Sn": 1.2, "S": -1.05}, "charges_of_unlike_sites_e": {"S1": -1.03, "S2": -1.01, "S3": -1.08}, "mean_basin_volumes_Å3": {"Ag": 18.8, "Ba": 26.4, "Sn": 20.3, "S": 27.3}}, "structure": {"cell": {"a": 4.196, "b": 13.149, "c": 14.154}, "sites": [["Ag", "4c", 0, 0.1515, 0.25], ["Ba", "4c", 0, 0.8805, 0.25], ["Sn", "8f", 0, 0.3716, 0.5547], ["S", "4a", 0, 0, 0], ["S", "4c", 0, 0.554, 0.25], ["S", "8f", 0, 0.2702, 0.1083]], "relaxed_in": "r²SCAN+rVV10", "starting_structure": "a calculated one from the Alexandria database"}, "ground_state": {"method": "r²SCAN+rVV10", "program": "our DFT code", "energy_above_hull_meV_per_atom": 117, "magnetic_order": "none"}, "run_times": {"this_property": ["Our DFT code, r²SCAN+rVV10 single point with Bader charges (16 atoms, 240 k-points): 15 s on 16 vCPUs (AMD EPYC)."]}}